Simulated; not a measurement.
{"formula": "MoOF2", "space_group": "I4/m", "property": "orbital make-up of the electronic states", "method": {"name": "r²SCAN+U (U = 2.7 eV on Mo), with Löwdin's projections of the states", "program": "our DFT code", "known_error": "In our tests on eleven compounds of Cr to Ni, VASP's U, which acts on other orbitals than our DFT code's, gave the d states 1 to 9 points more of the valence edge, in one made the lowest empty state another band's, and moved the d states' centre up by up to 0.4 eV and the anion's p down by up to 0.6 in the five where those were compared, while another choice of orbitals often changes a share by 10 to 60% of itself."}, "notes": ["Our DFT code projects the states on free atoms' orbitals, made orthogonal by Löwdin's method, and our own script averages over energy, so counts and shares are approximate.", "A shell's centre is the mean energy of the middle 80% of its filled states, over all its element's atoms, and its marks are the means around their 10% and 90% points. Its count includes its share of the bonds, so a formally empty shell has one too.", "What a shell has below the lowest energy that is counted, as in the 2s bands of N, O and F, is left out, so its count can be short.", "Energies are from the valence-band top, and states are counted down to −12 eV. A shell may have gaps between its marks, so its centre is a mean and needn't be a level. Weight in a distant band can pull a mark far out, and the centre too.", "The U lowers the filled states of the shell that it acts on and raises the empty ones, so these figures depend on its size.", "The shares of the highest filled and the lowest empty state are means over any states that are degenerate with them. Those within 0.3 eV can differ, since a flatter band nearby can outweigh that state.", "The rest of the states lies in shells that aren't named, such as most elements' outer s, or in no orbital, as between the atoms. Most metals' empty p shells aren't projected on, so their neighbours' counts and shares take in part of that weight.", "The remaining notes are on the crystal's structure and ground state.", "The gap in r²SCAN+U may be too narrow, but a U on Mo or W can also open a gap in a crystal that is really a metal.", "r²SCAN+U can choose the wrong magnetic order, or give one to a crystal that really has none."], "caution": "The crystal's structure or ground state is in some doubt; see the notes after the results.", "values": {"filled_shells": {"Mo 4d": {"electrons_per_atom": 3.6, "centre_eV": -4.07, "lower_mark_eV": -7.4, "upper_mark_eV": -0.8}, "O 2p": {"electrons_per_atom": 4.8, "centre_eV": -3.79, "lower_mark_eV": -6.5, "upper_mark_eV": -2.4}, "F 2p": {"electrons_per_atom": 5.6, "centre_eV": -5.72, "lower_mark_eV": -7.4, "upper_mark_eV": -3.8}}, "shares_within_0.3_eV_of_the_valence_band_top_percent": {"Mo 4d": 54, "O 2p": 37, "F 2p": 6, "the rest": 3}, "shares_within_0.3_eV_of_the_conduction_band_bottom_percent": {"Mo 4d": 52, "O 2p": 40, "F 2p": 3, "the rest": 6}, "shares_of_the_highest_filled_state_percent": {"Mo 4d": 52, "O 2p": 40, "F 2p": 5, "the rest": 3}, "shares_of_the_lowest_empty_state_percent": {"Mo 4d": 52, "O 2p": 37, "F 2p": 3, "the rest": 8}}, "structure": {"cell": {"a": 5.618, "c": 7.635}, "sites": [["Mo", "2a", 0, 0, 0], ["Mo", "2b", 0, 0, 0.5], ["O", "4e", 0, 0, 0.2374], ["F", "8h", 0.1835, 0.3111, 0]], "relaxed_in": "r²SCAN+U (U = 2.7 eV on Mo)", "starting_structure": "a calculated one, made by putting other elements into a structure from the Materials Project or the Crystallography Open Database and relaxing it with the learned potential PET-OMat"}, "ground_state": {"method": "r²SCAN+U", "program": "our DFT code", "energy_above_hull_meV_per_atom": 25, "magnetic_order": "antiferromagnetic"}, "notes_on_the_results": {"notes": ["The remaining notes are on the crystal's structure and ground state.", "The crystal's relaxation began in space group I4/mcm with 8 atoms in the primitive cell, and didn't keep that symmetry.", "The electrons with a U may settle in several states, and this is the lowest that a search found in this cell.", "Its ground state comes from a second relaxation, in which the O atoms of its straight chains began nearer to every second metal ion. That ends lower than the starting structure does, whose symmetry keeps those ions alike.", "The crystal is very soft against one strain, or unstable, and these values are for it with its symmetry kept."]}, "run_times": {"this_property": ["Our DFT code, r²SCAN+U single point with density of states (16 atoms, 100 k-points, 800-point k-mesh for the density of states, spin-polarised): 91 s on 16 vCPUs (Intel Xeon)."]}}